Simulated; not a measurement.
{"formula": "Ho2Au2Sn", "space_group": "P4_2/mnm", "property": "electric field gradients and quadrupole couplings", "method": {"name": "r²SCAN", "program": "our DFT code", "known_error": "These runs use's own PAW data, which differ from the ground state's."}, "notes": ["The gradients are for atoms at rest. Vzz is the tensor's principal value of largest size. A coupling is the size of eQVzz/h, for the isotope's tabulated quadrupole moment Q (Stone, IAEA, INDC(NDS)-0833, 2021). A site's number counts its element's sites in the structure's order.", "Spin–orbit coupling is left out, which can move the gradients at and beside Au and Sn. In our tests it moved some heavy elements' by next to nothing, and Bi's in Bi₂Se₃ by over half.", "In our tests on five metals of lanthanides with 4f in the core, each relaxed in both codes, our DFT code's and VASP's gradients at atoms other than the lanthanide and Pt differed by up to a quarter, and small ones and their asymmetries by more.", "Any hyperfine field from the 4f moments of Ho is left out.", "The remaining notes are on the crystal's structure and ground state.", "Ho is calculated as trivalent, with its 4f electrons held in the core, so their moment and levels are left out. Its PAW file is pslibrary's, regenerated with an added f projector that was set by agreement with VASP.", "The ground state's values with spin–orbit coupling are our DFT code's without it, plus the changes that VASP finds in r²SCAN, since our DFT code can't add it with our PAW files that hold 4f electrons in the core."], "caution": "Some of these results are doubtful; see the notes after them.", "values": {"sites": {"Ho1": {"Vzz_1e21_V_per_m2": null}, "Ho2": {"Vzz_1e21_V_per_m2": null}, "Au": {"Vzz_1e21_V_per_m2": -9.59, "asymmetry": 0.41, "Vzz_axis": "at right angles to c (towards a neighbouring Au)", "isotope": "197Au", "quadrupole_coupling_size_MHz": 127, "highest_NQR_line_MHz": 65.2}, "Sn": {"Vzz_1e21_V_per_m2": 4.15, "asymmetry": 0.0}}}, "structure": {"cell": {"a": 7.822, "c": 7.454}, "sites": [["Ho", "4f", 0.1591, 0.1591, 0], ["Ho", "4g", 0.3185, 0.6815, 0], ["Au", "8j", 0.3722, 0.3722, 0.2258], ["Sn", "4d", 0, 0.5, 0.25]], "relaxed_in": "r²SCAN", "starting_structure": "a calculated one from the Materials Project"}, "ground_state": {"method": "r²SCAN", "program": "our DFT code", "energy_above_hull_meV_per_atom": 39, "magnetic_order_without_4f_moments": "none"}, "notes_on_the_results": {"notes": ["In 10²¹ V/m², Vzz comes out as +13.0 (asymmetry 0.91) at Ho1 and −14.8 (asymmetry 0.81) at Ho2. That isn't given as a value, since the 4f electrons are frozen as a round shell, which leaves out their own gradient.", "By Löwdin's projections in our DFT code, Au's d orbitals hold 9.55 electrons, and dxy + dx²−y² − (dxz + dyz)/2 − dz² is +0.01, with z along the axis of Vzz. These counts move charge from anions to cations, so they compare only between sites with like neighbours, and to about 0.03 electron. A positive imbalance makes Vzz more positive, but uneven p orbitals, which aren't counted, often outweigh it.", "The gradient at Au is less sure than the known error says. Those of linear gold(I) were 11 to 38% too small, and those of square-planar gold(III) up to 1.9 mm/s off, most of all where the measured one is near zero.", "At Sn, a coarser mesh of k-points may change the gradient by up to a quarter, or by 0.04 × 10²¹ V/m² where it is small.", "Where the asymmetry is near 1, Vzz's sign and axis say little.", "The remaining notes are on the crystal's structure and ground state.", "Learned potentials relaxed some other structures of this formula and put them higher, and DFT didn't calculate them, so one may still be lower."]}, "run_times": {"this_property": ["Our DFT code, r²SCAN single point with electric field gradients (20 atoms, 384 k-points): 5.2 min on 4 vCPUs (Intel Xeon).", "Our DFT code, r²SCAN single point with electric field gradients on a coarser k-mesh as a check (20 atoms, 200 k-points): 67 s on 4 vCPUs (Intel Xeon).", "Our DFT code, r²SCAN single point (20 atoms, 200 k-points): 32 s on 16 vCPUs (AMD EPYC).", "Together these used 34 vCPU-minutes."]}}